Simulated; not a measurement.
{"formula": "Li2Ba2ThS5", "space_group": "C2/m", "property": "band gap", "method": {"name": "HSE06, without phonons or spin–orbit coupling, but for the values that name the coupling", "program": "dft", "known_error": "In our tests on 150 semiconductors to which it gave 1 to 4 eV, HSE06 missed the measured gap by 0.3 eV on average, and was up to about 1 eV too narrow in ionic ones."}, "notes": ["The change that spin–orbit coupling makes to the gap is from HSE06 made self-consistent with it.", "Coordinates of k are in the reciprocal axes of the conventional cell."], "values": {"band_gap_eV": 2.67, "gap_type": "indirect", "valence_top_at": "Γ", "conduction_bottom_at": "zone-boundary point k = (1, 0, 0)", "least_direct_gap_eV": 2.93, "least_direct_gap_at": "zone-boundary point k = (1, 0, 0)", "band_gap_with_spin_orbit_eV": 2.65, "least_direct_gap_with_spin_orbit_eV": 2.93}, "structure": {"cell": {"a": 13.655, "b": 4.226, "c": 9.674, "beta": 117.62}, "sites": [["Li", "4i", 0.4289, 0, 0.6738], ["Ba", "4i", 0.172, 0, 0.705], ["Th", "2a", 0, 0, 0], ["S", "2d", 0, 0.5, 0.5], ["S", "4i", 0.1552, 0, 0.3075], ["S", "4i", 0.391, 0, 0.0664]], "relaxed_in": "r²SCAN+rVV10", "starting_structure": "a calculated one, made by putting other elements into a structure from the Materials Project or the Crystallography Open Database and relaxing it with the learned potential PET-OMat"}, "ground_state": {"method": "r²SCAN+rVV10", "program": "dft", "energy_above_hull_meV_per_atom": 0, "band_gap_eV": 2.16, "band_gap_with_spin_orbit_eV": 2.14, "magnetic_order": "none"}, "run_times": {"this_property": ["HSE06 single point with band energies (10 atoms, 54 k-points, bands at 6 k-points): 18 s on 16 vCPUs (AMD EPYC).", "HSE06 single point (10 atoms, 24 k-points): 8 s on 16 vCPUs (Intel Xeon).", "HSE06+SOC single point (10 atoms, 24 k-points): 79 s on 16 vCPUs (Intel Xeon Platinum 8488C).", "Together these used 28 vCPU-minutes."]}}